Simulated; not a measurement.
{"formula": "Ti7Nb3", "space_group": "Immm", "property": "electric field gradients and quadrupole couplings", "method": {"name": "r²SCAN", "program": "dft", "known_error": "In our tests on 74 crystals, none a known magnet or with a U, 83 quadrupole couplings lay typically 10% from the measured ones, but small ones can be far off, and in four salts with nearly degenerate d orbitals Fe's Mössbauer splittings were mostly 1.6 to 3 times too large."}, "notes": ["The gradients are for atoms at rest. Vzz is the tensor's principal value of largest size. A coupling is the size of eQVzz/h, for the isotope's tabulated quadrupole moment Q (Stone, IAEA, INDC(NDS)-0833, 2021). A site's number counts its element's sites in the structure's order.", "The gradients are those of the magnetic state, whose order, uneven filling of the orbitals or slight distortion can give a site a gradient or an asymmetry that the structure's symmetry forbids. Where it makes a site's atoms differ, the largest is given. An NQR line leaves out the hyperfine field of that order, which would split it."], "caution": "Some of these results are doubtful; see the notes after them.", "values": {"sites": {"Ti1": {"Vzz_1e21_V_per_m2": 3.62, "asymmetry": 0.72, "isotope": "49Ti", "quadrupole_coupling_size_MHz": 21.6, "highest_NQR_line_MHz": 4.37}, "Ti2": {"Vzz_1e21_V_per_m2": 0.99, "asymmetry": 0.65, "isotope": "49Ti", "quadrupole_coupling_size_MHz": 5.92, "highest_NQR_line_MHz": 1.21}, "Ti3": {"Vzz_1e21_V_per_m2": -1.48, "asymmetry": 0.15, "isotope": "49Ti", "quadrupole_coupling_size_MHz": 8.86, "highest_NQR_line_MHz": 1.89}, "Nb1": {"Vzz_1e21_V_per_m2": -11.7, "asymmetry": 0.57, "Vzz_axis": "along a", "isotope": "93Nb", "quadrupole_coupling_size_MHz": 90.8, "highest_NQR_line_MHz": 14.7}, "Nb2": {"Vzz_1e21_V_per_m2": 2.42, "asymmetry": 0.19, "Vzz_axis": "along a", "isotope": "93Nb", "quadrupole_coupling_size_MHz": 18.7, "highest_NQR_line_MHz": 3.11}}}, "structure": {"cell": {"a": 4.562, "b": 5.589, "c": 13.671}, "sites": [["Ti", "2a", 0, 0, 0], ["Ti", "4j", 0.5, 0, 0.3006], ["Ti", "8l", 0, 0.2475, 0.3983], ["Nb", "2d", 0.5, 0, 0.5], ["Nb", "4i", 0, 0, 0.1989]], "relaxed_in": "r²SCAN", "starting_structure": "a calculated one from the Alexandria database"}, "ground_state": {"method": "r²SCAN", "program": "dft", "energy_above_hull_meV_per_atom": 67, "magnetic_order": "ferromagnetic", "kind_of_order_is_decided_in_this_method": false}, "notes_on_the_results": {"notes": ["By Löwdin's projections, Nb1's d orbitals hold 4.63 electrons, and dxy + dx²−y² − (dxz + dyz)/2 − dz² is +0.04, with z along the axis of Vzz; Nb2's d orbitals hold 4.73 electrons, and dxy + dx²−y² − (dxz + dyz)/2 − dz² is −0.06, with z along the axis of Vzz. These counts move charge from anions to cations, so they compare only between sites with like neighbours, and to about 0.03 electron. A positive imbalance makes Vzz more positive, but uneven p orbitals, which aren't counted, often outweigh it.", "At Ti1, Ti2 and Ti3, a coarser mesh of k-points may change the gradient by up to a quarter, or by 0.04 × 10²¹ V/m² where it is small.", "The remaining notes are on the crystal's structure and ground state.", "The crystal's relaxation began in space group C2/m with 10 atoms in the primitive cell, and ended within 0.03 Å of the higher symmetry of space group Immm.", "The magnetic order is undecided, since the lowest states are too close to rank with confidence. DFT often gives a metal weak moments that the real one lacks, so this one's may not be real."]}, "run_times": {"this_property": ["r²SCAN single point with electric field gradients, 2 runs (10 atoms, spin-polarised): 2.0 min (1,125 k-points) and 4.3 min (2,700 k-points) on 16 vCPUs (AMD EPYC).", "r²SCAN single point (10 atoms, 576 k-points, spin-polarised): 88 s on 16 vCPUs (AMD EPYC).", "Together these used 2.1 vCPU-hours."]}}